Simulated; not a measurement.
{"material": "amorphous SiO₂/largely crystalline HfO₂ with an oxide layer of 75% V and 25% Y", "family": "dipole layers between amorphous silica and largely crystalline hafnia", "design": {"dopant": "V", "codopant": "Y", "share": 25}, "added_cations_1e14_per_cm2": {"V": 5.44, "Y": 1.81}, "method": "Learned potentials made this structure. NEP89 quenched the two films, and PET-MAD relaxed them, and then, with every mass set to 25 u, melted the middle of the stack at 5000 K, held it at 3200 K for 4.5 ps, cooled it to 1400 K in 9 ps and then to 100 K, and relaxed it. r²SCAN at 500 eV (PAW, Γ point, dipole correction) then relaxed it for up to 12 steps, towards 0.12 eV/Å. Atoms tagged 0 stayed where the potentials put them, and those tagged 2 moved as one body. The undoped stacks' and crystalline oxides' values were calculated beforehand in the DFT code, with the same PAW files. A threshold shift is the vacuum step of a blank, which is the same stack with a layer of HfO₂, less this stack's.", "check_against_measurements": "This method missed its check: for six elements, differences between mean shifts were 0.32 V off, where 0.25 was allowed and predicting no change gives 0.44. That supports a large change's direction, and not its size. The other quantities are unchecked. No measured shift was compared for V. Measured with Y alone, in other stacks: −0.14 V for 0.1 nm of its oxide, and −0.22 V for 0.7 nm (Zheng et al., IEEE Transactions on Electron Devices, 2022).", "limits": "There is no silicon channel, gate metal or fixed charge, and the layer was put at the interface by hand. The potentials have no explicit long-range electrostatics. PET-MAD's energies favour large dipoles more than r²SCAN's do, so it probably exaggerates differences between layers. The slab's free faces can set its gap. The melt's height is fixed by an assumed volume for each oxide, which the added thickness mostly repeats.", "note": "This is one small glass. Its step scatters from glass to glass by 0.6 to 1.2 V, depending on the layer, so only the mean of many is a prediction. A state's shares are as the DFT code divides it among the atoms, and another division would give other shares.", "zero_of_the_shifts": "The blank only adds HfO₂ to HfO₂, which should shift nothing, yet its vacuum step lies 0.26 ± 0.05 V from that of the stack with no layer, for an unknown cause. So the zero of these shifts is unsure by about that much, and those from the blank were mostly more negative than the measured ones.", "threshold_shift_of_all_cells_V": {"mean": -0.318, "standard_error": 0.074, "cells": 126, "mean_from_the_stack_with_no_layer": -0.05}, "r2SCAN": {"vacuum_step_hafnia_less_silica_eV": -1.972, "slab_gap_eV": 2.082, "highest_filled_state_shares": {"O": 0.95, "Si": 0.03, "Hf": 0.0, "V": 0.01, "Y": 0.02}, "lowest_empty_state_shares": {"O": 0.25, "Si": 0.01, "Hf": 0.0, "V": 0.73, "Y": 0.0}, "threshold_shift_V": 0.682, "largest_force_left_eV_per_angstrom": 0.098, "dopants": {"V": {"effective_coordination_number": 3.9, "oxygen_bond_angstrom": 1.712, "share_of_its_oxygens_on_Si": 0.19, "share_of_its_oxygens_on_Hf": 0.33}, "Y": {"effective_coordination_number": 5.83, "oxygen_bond_angstrom": 2.289, "share_of_its_oxygens_on_Si": 0.25, "share_of_its_oxygens_on_Hf": 0.25}}, "Si_O_Si_bridges": 45, "oxygens_on_one_Si": 6, "O_O_bonds": 0}, "structure_from_the_learned_potentials": {"cell_angstrom": [10.5, 10.5, 30.0], "elements": "O Si O Si O O O Si Si Si Si O O O O O O O Si O O O O O O O O Si Si O O O Si Si Si Si O O O O O Si O Si Si O O Si O O O Si Si Si O O Si O O O O O O O O O O Si Si O O Si O O O Hf Hf O O O O Hf Hf O O Hf O O O Hf Hf O Hf O O O O O O Hf Hf Hf O Hf Hf O O O O O O O O O Hf Hf Hf O O O O Hf Hf O O O Hf O O Hf O Hf Hf O Hf O O O O Hf O O O O V O O O O O O O Y O O O O V O O V O V V O Y V O O O", "tags": "00011100100010000111001100100010110000110000111000011111110011111011111012211122112222122111112111222211121111111112222122222211112121212212222211111111111111111111111111", "positions_angstrom": [[5.39, 8.342, 5.89], [2.246, 3.444, 5.974], [2.34, 6.485, 7.958], [2.514, 9.06, 11.43], [8.881, 5.562, 10.43], [6.199, 9.76, 12.665], [1.194, 2.421, 5.256], [0.856, 8.887, 6.472], [8.984, 4.243, 9.53], [4.861, 2.137, 6.588], [2.404, 6.354, 6.329], [0.125, 1.775, 7.581], [9.804, 9.249, 10.213], [1.341, 10.381, 6.035], [5.27, 7.155, 8.205], [6.27, 3.005, 6.6], [5.158, 4.375, 8.449], [4.002, 3.44, 10.601], [1.698, 1.358, 11.211], [5.777, 7.26, 13.031], [3.773, 2.955, 5.681], [7.704, 4.504, 8.484], [8.902, 9.946, 12.645], [4.163, 5.265, 12.551], [3.962, 6.274, 5.96], [1.108, 8.76, 8.07], [2.578, 8.179, 10.074], [6.443, 4.4, 7.453], [5.823, 9.786, 6.504], [7.312, 9.922, 5.915], [7.508, 10.361, 10.452], [1.628, 7.661, 5.734], [4.871, 6.12, 13.747], [7.136, 2.693, 11.12], [0.986, 2.712, 8.561], [5.941, 8.342, 9.061], [6.418, 5.698, 6.461], [5.719, 9.681, 8.132], [2.761, 0.144, 11.15], [1.045, 8.964, 12.158], [4.353, 1.982, 8.139], [0.433, 1.247, 6.078], [5.031, 0.62, 6.03], [8.786, 10.09, 6.467], [10.219, 9.79, 11.685], [5.403, 8.373, 10.562], [3.695, 8.666, 12.458], [1.553, 7.498, 8.971], [9.752, 8.802, 6.204], [9.444, 0.815, 5.616], [1.853, 4.984, 5.639], [4.735, 3.866, 12.001], [10.105, 6.287, 11.207], [5.283, 8.526, 12.165], [0.208, 0.829, 11.511], [2.025, 2.374, 12.439], [7.485, 0.026, 12.068], [6.173, 2.25, 9.888], [0.121, 3.906, 9.208], [8.699, 10.322, 8.083], [7.573, 8.157, 9.102], [6.344, 3.96, 11.781], [5.738, 5.246, 14.742], [0.445, 6.82, 9.899], [1.751, 1.993, 9.751], [2.088, 3.343, 7.573], [0.439, 5.263, 12.102], [8.422, 9.502, 9.429], [4.863, 3.001, 9.287], [8.574, 2.99, 10.476], [7.313, 1.606, 12.305], [5.295, 6.881, 6.604], [6.148, 3.906, 21.009], [7.752, 0.506, 24.74], [7.424, 9.256, 22.926], [4.923, 5.6, 20.602], [7.321, 0.368, 18.888], [0.97, 7.301, 21.03], [10.193, 0.51, 24.689], [4.896, 9.262, 22.73], [0.004, 1.654, 16.771], [2.162, 4.169, 19.446], [1.062, 4.005, 23.215], [2.501, 4.004, 24.742], [4.943, 7.51, 24.688], [8.898, 5.756, 24.315], [5.971, 3.924, 17.189], [7.752, 4.005, 24.744], [2.175, 2.256, 22.927], [10.179, 2.367, 20.613], [9.261, 9.072, 17.201], [0.564, 4.342, 16.485], [7.371, 3.72, 19.155], [6.119, 2.103, 19.034], [2.502, 0.505, 24.741], [8.619, 1.802, 19.507], [0.738, 5.66, 18.988], [0.887, 4.074, 21.099], [7.424, 2.257, 22.928], [3.647, 5.755, 24.316], [3.648, 9.254, 24.315], [6.312, 4.007, 23.216], [2.594, 7.552, 17.187], [10.031, 5.851, 20.684], [7.224, 7.638, 19.276], [2.174, 9.256, 22.927], [3.587, 3.936, 20.883], [5.663, 7.534, 20.946], [8.487, 6.986, 20.577], [1.158, 2.343, 19.221], [2.343, 0.484, 17.461], [8.186, 7.326, 17.518], [6.035, 0.523, 21.082], [3.51, 0.736, 20.389], [4.781, 2.269, 20.566], [1.061, 0.506, 23.216], [8.898, 2.256, 24.317], [10.193, 4.011, 24.685], [10.147, 2.263, 22.731], [6.442, 5.631, 19.161], [7.753, 7.506, 24.741], [1.062, 7.506, 23.213], [8.898, 9.256, 24.316], [2.502, 7.504, 24.739], [10.146, 9.265, 22.73], [10.146, 5.764, 22.73], [4.722, 9.462, 20.638], [0.668, 0.598, 21.039], [5.887, 9.319, 19.025], [1.746, 7.48, 19.131], [2.174, 5.754, 22.927], [1.765, 0.168, 19.421], [6.312, 7.506, 23.215], [0.582, 9.091, 18.597], [6.311, 0.505, 23.215], [0.458, 9.671, 16.018], [7.425, 5.755, 22.929], [10.193, 7.511, 24.686], [2.946, 8.943, 19.835], [3.647, 2.255, 24.317], [4.897, 2.261, 22.733], [4.942, 4.01, 24.688], [4.943, 0.507, 24.687], [4.896, 5.764, 22.732], [4.35, 3.504, 17.002], [4.047, 2.448, 15.759], [3.717, 2.998, 18.563], [3.319, 6.04, 19.493], [8.484, 9.276, 19.209], [3.371, 4.955, 16.823], [5.302, 7.012, 16.936], [8.5, 4.044, 17.459], [7.172, 5.678, 16.244], [8.924, 4.13, 20.376], [2.07, 1.066, 14.699], [8.7, 5.906, 14.558], [9.386, 7.381, 12.236], [2.948, 2.487, 13.955], [8.75, 8.533, 15.21], [3.668, 6.823, 14.664], [3.771, 6.655, 16.405], [8.035, 0.111, 17.094], [9.816, 3.284, 16.486], [9.371, 7.418, 14.084], [0.439, 7.1, 14.49], [0.37, 4.886, 14.147], [1.263, 0.602, 16.17], [4.474, 2.679, 13.117], [2.38, 3.929, 14.418], [9.391, 3.298, 14.893]]}, "structure_after_r2SCAN": {"cell_angstrom": [10.5, 10.5, 30.0], "elements": "O Si O Si O O O Si Si Si Si O O O O O O O Si O O O O O O O O Si Si O O O Si Si Si Si O O O O O Si O Si Si O O Si O O O Si Si Si O O Si O O O O O O O O O O Si Si O O Si O O O Hf Hf O O O O Hf Hf O O Hf O O O Hf Hf O Hf O O O O O O Hf Hf Hf O Hf Hf O O O O O O O O O Hf Hf Hf O O O O Hf Hf O O O Hf O O Hf O Hf Hf O Hf O O O O Hf O O O O V O O O O O O O Y O O O O V O O V O V V O Y V O O O", "tags": "00011100100010000111001100100010110000110000111000011111110011111011111012211122112222122111112111222211121111111112222122222211112121212212222211111111111111111111111111", "positions_angstrom": [[5.39, 8.342, 5.89], [2.246, 3.444, 5.974], [2.34, 6.485, 7.958], [2.51, 9.042, 11.47], [8.881, 5.506, 10.435], [6.187, 9.706, 12.667], [1.194, 2.421, 5.256], [0.856, 8.887, 6.472], [8.978, 4.201, 9.511], [4.861, 2.137, 6.588], [2.404, 6.354, 6.329], [0.125, 1.775, 7.581], [9.792, 9.15, 10.236], [1.341, 10.381, 6.035], [5.27, 7.155, 8.205], [6.27, 3.005, 6.6], [5.158, 4.375, 8.449], [3.996, 3.476, 10.582], [1.647, 1.338, 11.257], [5.866, 7.136, 12.83], [3.773, 2.955, 5.681], [7.704, 4.504, 8.484], [8.879, 9.82, 12.653], [4.236, 5.078, 12.745], [3.962, 6.274, 5.96], [1.108, 8.76, 8.07], [2.542, 8.172, 10.106], [6.443, 4.4, 7.453], [5.823, 9.786, 6.504], [7.312, 9.922, 5.915], [7.528, 10.336, 10.457], [1.628, 7.661, 5.734], [5.175, 5.988, 13.731], [7.148, 2.62, 11.111], [0.986, 2.712, 8.561], [5.941, 8.342, 9.061], [6.418, 5.698, 6.461], [5.719, 9.681, 8.132], [2.735, 0.133, 11.2], [1.047, 8.939, 12.206], [4.353, 1.982, 8.139], [0.433, 1.247, 6.078], [5.031, 0.62, 6.03], [8.786, 10.09, 6.467], [10.204, 9.715, 11.705], [5.356, 8.404, 10.533], [3.703, 8.604, 12.478], [1.553, 7.498, 8.971], [9.752, 8.802, 6.204], [9.444, 0.815, 5.616], [1.853, 4.984, 5.639], [4.765, 3.76, 11.989], [10.217, 6.092, 11.131], [5.282, 8.47, 12.138], [0.155, 0.762, 11.492], [1.92, 2.28, 12.566], [7.49, -0.044, 12.077], [6.144, 2.212, 9.901], [0.121, 3.906, 9.208], [8.699, 10.322, 8.083], [7.568, 8.143, 9.103], [6.372, 3.896, 11.781], [6.17, 5.109, 14.604], [0.462, 6.739, 9.842], [1.713, 2.005, 9.8], [2.088, 3.343, 7.573], [0.542, 4.952, 11.873], [8.436, 9.478, 9.425], [4.86, 3.0, 9.281], [8.574, 2.932, 10.445], [7.351, 1.546, 12.308], [5.295, 6.881, 6.604], [6.611, 3.026, 21.008], [8.173, -0.387, 24.712], [7.845, 8.363, 22.898], [5.358, 4.714, 20.572], [7.75, -0.484, 18.82], [1.354, 6.427, 21.017], [10.614, -0.382, 24.661], [5.316, 8.369, 22.702], [0.571, 1.131, 16.702], [2.589, 3.305, 19.443], [1.482, 3.113, 23.187], [2.922, 3.112, 24.714], [5.363, 6.618, 24.66], [9.318, 4.863, 24.287], [6.403, 3.161, 16.9], [8.173, 3.113, 24.716], [2.595, 1.363, 22.899], [10.629, 1.465, 20.588], [9.755, 8.252, 17.188], [0.73, 3.865, 16.196], [7.831, 2.885, 19.116], [6.546, 1.3, 18.951], [2.923, -0.388, 24.713], [9.045, 0.885, 19.538], [1.17, 4.791, 18.967], [1.316, 3.187, 21.084], [7.845, 1.364, 22.9], [4.067, 4.862, 24.288], [4.068, 8.361, 24.287], [6.732, 3.114, 23.188], [3.318, 6.928, 17.404], [10.42, 4.972, 20.648], [7.567, 6.754, 19.072], [2.595, 8.363, 22.899], [4.052, 3.005, 20.812], [6.077, 6.657, 20.871], [8.851, 6.02, 20.368], [1.601, 1.476, 19.192], [2.769, -0.282, 17.363], [8.726, 6.438, 17.44], [6.473, -0.352, 21.059], [4.019, -0.093, 20.171], [5.296, 1.378, 20.562], [1.482, -0.387, 23.188], [9.319, 1.364, 24.289], [10.614, 3.118, 24.657], [10.568, 1.37, 22.703], [6.809, 4.692, 19.11], [8.173, 6.613, 24.713], [1.483, 6.613, 23.185], [9.318, 8.363, 24.288], [2.922, 6.612, 24.711], [10.567, 8.372, 22.702], [10.566, 4.872, 22.702], [5.154, 8.583, 20.592], [1.156, -0.285, 20.992], [6.28, 8.496, 18.964], [2.173, 6.62, 19.173], [2.595, 4.862, 22.899], [2.235, -0.668, 19.339], [6.732, 6.613, 23.187], [1.039, 8.23, 18.522], [6.732, -0.388, 23.187], [0.802, 9.08, 15.945], [7.845, 4.862, 22.901], [10.614, 6.618, 24.658], [3.318, 8.095, 19.948], [4.068, 1.362, 24.289], [5.317, 1.369, 22.705], [5.363, 3.117, 24.66], [5.364, -0.385, 24.659], [5.316, 4.872, 22.704], [4.768, 2.892, 16.791], [4.414, 1.847, 15.506], [4.089, 2.377, 18.298], [3.721, 5.176, 19.531], [8.852, 8.381, 19.14], [3.986, 4.444, 16.584], [6.012, 6.344, 17.14], [8.882, 3.226, 17.4], [7.7, 4.957, 16.049], [9.379, 3.222, 20.337], [2.394, 0.53, 14.565], [9.124, 5.165, 14.312], [9.666, 7.139, 12.29], [3.222, 2.064, 13.994], [9.217, 7.73, 15.225], [4.214, 6.738, 14.856], [4.458, 6.159, 16.489], [8.568, -0.674, 17.075], [10.177, 2.632, 16.304], [9.861, 6.713, 14.031], [0.918, 6.295, 14.341], [0.645, 4.034, 13.736], [1.697, -0.034, 16.077], [4.536, 2.398, 12.894], [2.682, 3.459, 14.58], [9.672, 2.506, 14.736]]}, "run_times": ["melt and quench of 2 cells with the learned potential PET-MAD, 64 runs (170 atoms): 2,615 to 6,395 s each on 4 vCPUs (AMD EPYC, Intel Xeon).", "r²SCAN relaxation, 128 runs (170 atoms): 99 to 728 s each on 16 vCPUs (AMD EPYC, Intel Xeon).", "HSE06 single point, 4 runs (170 atoms): 606 to 1,028 s each on 16 vCPUs (AMD EPYC, Intel Xeon)."]}